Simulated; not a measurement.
{"material": "amorphous SiO₂/largely crystalline HfO₂ with an oxide layer of 75% Ga and 25% Te", "family": "dipole layers between amorphous silica and largely crystalline hafnia", "design": {"dopant": "Te", "codopant": "Ga", "share": 75}, "added_cations_1e14_per_cm2": {"Ga": 5.44, "Te": 1.81}, "method": "Learned potentials made this structure. NEP89 quenched the two films, and PET-MAD relaxed them, and then, with every mass set to 25 u, melted the middle of the stack at 5000 K, held it at 3200 K for 4.5 ps, cooled it to 1400 K in 9 ps and then to 100 K, and relaxed it. r²SCAN at 500 eV (PAW, Γ point, dipole correction) then relaxed it for up to 12 steps, towards 0.12 eV/Å. Atoms tagged 0 stayed where the potentials put them, and those tagged 2 moved as one body. The undoped stacks' and crystalline oxides' values were calculated beforehand in the DFT code, with the same PAW files. A threshold shift is the vacuum step of a blank, which is the same stack with a layer of HfO₂, less this stack's.", "check_against_measurements": "This method missed its check: for six elements, differences between mean shifts were 0.32 V off, where 0.25 was allowed and predicting no change gives 0.44. That supports a large change's direction, and not its size. The other quantities are unchecked. No measured shift was compared for Ga. No measured shift was compared for Te.", "limits": "There is no silicon channel, gate metal or fixed charge, and the layer was put at the interface by hand. The potentials have no explicit long-range electrostatics. PET-MAD's energies favour large dipoles more than r²SCAN's do, so it probably exaggerates differences between layers. The slab's free faces can set its gap. The melt's height is fixed by an assumed volume for each oxide, which the added thickness mostly repeats.", "note": "This is one small glass. Its step scatters from glass to glass by 0.6 to 1.2 V, depending on the layer, so only the mean of many is a prediction. A state's shares are as the DFT code divides it among the atoms, and another division would give other shares.", "zero_of_the_shifts": "The blank only adds HfO₂ to HfO₂, which should shift nothing, yet its vacuum step lies 0.26 ± 0.05 V from that of the stack with no layer, for an unknown cause. So the zero of these shifts is unsure by about that much, and those from the blank were mostly more negative than the measured ones. This layer's mean shift is negative from the blank and positive from the stack with no layer, so the calculation doesn't show which way it moves a threshold.", "threshold_shift_of_all_cells_V": {"mean": -0.071, "standard_error": 0.067, "cells": 128, "mean_from_the_stack_with_no_layer": 0.193}, "r2SCAN": {"vacuum_step_hafnia_less_silica_eV": -1.639, "slab_gap_eV": 4.047, "highest_filled_state_shares": {"O": 0.95, "Si": 0.0, "Hf": 0.05, "Ga": 0.0, "Te": 0.0}, "lowest_empty_state_shares": {"O": 0.44, "Si": 0.01, "Hf": 0.16, "Ga": 0.02, "Te": 0.38}, "threshold_shift_V": 0.641, "largest_force_left_eV_per_angstrom": 0.266, "dopants": {"Ga": {"effective_coordination_number": 3.95, "oxygen_bond_angstrom": 1.844, "share_of_its_oxygens_on_Si": 0.43, "share_of_its_oxygens_on_Hf": 0.52}, "Te": {"effective_coordination_number": 3.07, "oxygen_bond_angstrom": 1.915, "share_of_its_oxygens_on_Si": 0.0, "share_of_its_oxygens_on_Hf": 0.83}}, "Si_O_Si_bridges": 42, "oxygens_on_one_Si": 12, "O_O_bonds": 0}, "structure_from_the_learned_potentials": {"cell_angstrom": [10.5, 10.5, 29.0], "elements": "O O Si Si Si Si O Si O O O Si O O O O O O O O Si Si Si Si O O O O O O O Si O O O O O O Si O Si O O O Si Si Si Si O O Si Si Si O O O Si O O O O O O Si Si Si O O O O O O Hf O O O Hf O Hf O O Hf Hf O Hf O O O O Hf O Hf Hf O O O O O O O O O O O O O O O O Hf O O Hf Hf O Hf O O O O Hf Hf Hf O Hf Hf Hf Hf O O O O O O Hf O O O O Hf Hf O O Hf Ga Ga Ga O O Ga O O O Ga O O O Te O O Te O O O Ga", "tags": "010000111110011101010010010000100010011011011011111011111011000100110000112111222221222122211122112221212111111212222112121212211211222112112121111111111111111111111", "positions_angstrom": [[1.488, 1.186, 7.042], [3.847, 1.391, 10.225], [5.208, 3.607, 6.386], [2.001, 6.512, 8.607], [0.108, 1.765, 7.737], [2.524, 10.424, 6.816], [0.305, 3.876, 11.081], [8.057, 1.125, 12.126], [3.599, 3.241, 12.206], [3.344, 0.958, 13.074], [6.899, 2.281, 12.243], [10.142, 4.735, 8.037], [2.964, 9.984, 8.335], [9.411, 8.9, 10.743], [4.642, 9.462, 10.218], [8.592, 7.51, 13.006], [0.076, 7.246, 5.243], [6.232, 6.251, 14.741], [6.92, 10.474, 6.255], [5.776, 9.927, 12.607], [5.449, 0.636, 6.589], [6.545, 5.991, 6.528], [6.267, 4.686, 14.319], [3.738, 6.014, 6.251], [5.057, 3.62, 8.003], [6.564, 3.825, 10.106], [7.717, 6.801, 5.772], [5.443, 2.107, 5.909], [2.614, 6.814, 5.419], [1.752, 9.341, 5.884], [2.138, 7.302, 10.045], [5.653, 4.68, 9.066], [9.348, 0.839, 7.227], [1.266, 7.563, 7.611], [6.91, 8.385, 10.63], [9.539, 5.99, 7.216], [3.376, 6.123, 7.836], [5.068, 7.473, 12.11], [9.491, 4.789, 10.746], [9.103, 8.836, 6.358], [2.79, 9.933, 13.561], [0.117, 1.772, 9.346], [10.342, 3.314, 7.256], [9.497, 1.783, 11.783], [6.917, 3.765, 11.658], [9.23, 7.217, 6.172], [3.153, 1.804, 11.618], [5.554, 8.834, 11.426], [4.535, 5.317, 10.026], [9.096, 4.417, 9.231], [0.23, 2.241, 10.891], [4.172, 0.146, 9.214], [2.103, 7.578, 11.664], [8.368, 4.433, 11.835], [9.715, 6.356, 10.83], [0.632, 7.732, 12.345], [9.613, 7.667, 11.782], [7.96, 9.428, 8.452], [1.582, 1.591, 11.412], [7.702, 0.346, 10.746], [6.523, 4.466, 5.96], [3.907, 4.44, 5.823], [3.986, 0.092, 6.069], [8.01, 9.41, 10.071], [1.427, 7.761, 5.994], [8.323, 10.082, 7.025], [5.912, 4.708, 12.627], [2.732, 6.197, 12.283], [5.176, 6.732, 6.061], [1.083, 5.178, 8.647], [6.45, 5.825, 8.179], [5.37, 0.556, 8.208], [7.605, 1.194, 19.443], [1.381, 10.121, 14.331], [7.502, 4.166, 21.935], [6.01, 1.14, 15.469], [0.776, 9.501, 16.095], [5.876, 5.118, 20.047], [7.503, 7.946, 23.314], [0.508, 6.7, 21.733], [4.003, 4.171, 21.945], [5.753, 5.282, 22.218], [4.001, 7.949, 23.32], [9.349, 9.67, 16.163], [5.753, 0.038, 22.227], [0.503, 4.17, 21.944], [9.252, 1.4, 23.707], [1.12, 0.578, 17.354], [2.252, 1.405, 23.714], [4.003, 2.701, 23.338], [5.753, 1.402, 23.704], [10.296, 7.372, 19.678], [7.728, 8.554, 17.38], [8.55, 7.854, 18.999], [2.253, 9.098, 23.751], [2.253, 3.85, 23.757], [5.065, 3.747, 14.92], [8.629, 7.185, 16.12], [9.249, 3.846, 23.756], [0.506, 9.424, 21.934], [3.995, 1.452, 21.751], [1.175, 3.171, 13.844], [2.251, 6.655, 23.698], [3.096, 2.46, 16.138], [7.501, 1.448, 21.749], [2.448, 10.499, 20.128], [4.432, 0.83, 17.751], [6.64, 2.713, 18.349], [9.26, 0.162, 20.071], [5.088, 2.474, 16.938], [8.962, 2.874, 19.501], [3.991, 6.7, 21.734], [8.041, 0.634, 15.562], [0.505, 7.948, 23.319], [5.755, 9.094, 23.746], [2.253, 0.044, 22.232], [7.503, 9.42, 21.928], [0.609, 8.915, 18.753], [1.461, 2.281, 19.214], [4.001, 9.425, 21.934], [0.646, 0.342, 19.376], [0.503, 2.701, 23.339], [3.968, 1.228, 19.604], [9.254, 6.65, 23.686], [0.372, 4.094, 19.282], [9.253, 5.281, 22.218], [2.252, 5.288, 22.223], [4.007, 5.048, 19.349], [5.996, 7.57, 17.54], [5.756, 3.847, 23.757], [4.998, 4.872, 17.357], [5.786, 0.492, 20.104], [5.751, 6.653, 23.685], [0.504, 1.452, 21.752], [7.503, 2.699, 23.335], [2.097, 4.979, 20.074], [3.85, 9.48, 14.702], [9.252, 9.091, 23.744], [7.537, 0.061, 17.754], [7.643, 4.407, 19.163], [9.254, 0.038, 22.227], [3.997, 3.107, 18.837], [7.501, 6.694, 21.73], [3.211, 3.129, 14.221], [5.551, 10.056, 14.418], [1.645, 2.34, 17.264], [7.655, 7.469, 14.535], [10.234, 5.09, 15.277], [8.343, 4.849, 17.433], [10.302, 6.455, 16.565], [0.341, 6.11, 18.292], [2.648, 5.04, 14.702], [9.321, 5.341, 20.108], [4.466, 5.839, 11.718], [8.209, 0.463, 13.583], [2.75, 8.989, 12.224], [6.903, 9.047, 15.256], [4.564, 6.653, 16.727], [0.557, 3.763, 17.341], [9.1, 2.127, 16.102], [0.99, 5.051, 13.764], [1.071, 7.597, 15.964], [7.669, 4.019, 14.612], [3.522, 6.716, 18.309], [8.91, 3.893, 15.979]]}, "structure_after_r2SCAN": {"cell_angstrom": [10.5, 10.5, 29.0], "elements": "O O Si Si Si Si O Si O O O Si O O O O O O O O Si Si Si Si O O O O O O O Si O O O O O O Si O Si O O O Si Si Si Si O O Si Si Si O O O Si O O O O O O Si Si Si O O O O O O Hf O O O Hf O Hf O O Hf Hf O Hf O O O O Hf O Hf Hf O O O O O O O O O O O O O O O O Hf O O Hf Hf O Hf O O O O Hf Hf Hf O Hf Hf Hf Hf O O O O O O Hf O O O O Hf Hf O O Hf Ga Ga Ga O O Ga O O O Ga O O O Te O O Te O O O Ga", "tags": "010000111110011101010010010000100010011011011011111011111011000100110000112111222221222122211122112221212111111212222112121212211211222112112121111111111111111111111", "positions_angstrom": [[1.488, 1.186, 7.042], [3.866, 1.352, 10.24], [5.208, 3.607, 6.386], [2.001, 6.512, 8.607], [0.108, 1.765, 7.737], [2.524, 10.424, 6.816], [0.329, 3.845, 11.031], [8.102, 1.062, 12.056], [3.659, 3.128, 12.189], [3.267, 0.861, 13.093], [6.948, 2.21, 12.192], [10.142, 4.735, 8.037], [2.964, 9.984, 8.335], [9.438, 8.859, 10.714], [4.65, 9.41, 10.164], [8.622, 7.398, 12.933], [0.076, 7.246, 5.243], [6.186, 6.008, 14.68], [6.92, 10.474, 6.255], [5.778, 9.948, 12.5], [5.449, 0.636, 6.589], [6.545, 5.991, 6.528], [6.25, 4.447, 14.251], [3.738, 6.014, 6.251], [5.057, 3.62, 8.003], [6.57, 3.778, 10.06], [7.717, 6.801, 5.772], [5.443, 2.107, 5.909], [2.614, 6.814, 5.419], [1.752, 9.341, 5.884], [2.17, 7.274, 10.04], [5.653, 4.68, 9.066], [9.348, 0.839, 7.227], [1.266, 7.563, 7.611], [6.937, 8.355, 10.592], [9.539, 5.99, 7.216], [3.376, 6.123, 7.836], [5.182, 7.453, 12.138], [9.517, 4.751, 10.722], [9.103, 8.836, 6.358], [2.814, 9.804, 13.562], [0.122, 1.74, 9.34], [10.342, 3.314, 7.256], [9.53, 1.76, 11.782], [6.947, 3.69, 11.598], [9.23, 7.217, 6.172], [3.155, 1.711, 11.63], [5.575, 8.809, 11.365], [4.56, 5.328, 10.04], [9.084, 4.401, 9.213], [0.255, 2.22, 10.877], [4.172, 0.146, 9.214], [2.139, 7.544, 11.647], [8.374, 4.403, 11.796], [9.771, 6.314, 10.775], [0.665, 7.714, 12.3], [9.653, 7.613, 11.73], [7.96, 9.428, 8.452], [1.588, 1.537, 11.396], [7.75, 0.332, 10.66], [6.523, 4.466, 5.96], [3.907, 4.44, 5.823], [3.986, 0.092, 6.069], [8.044, 9.375, 10.048], [1.427, 7.761, 5.994], [8.323, 10.082, 7.025], [5.922, 4.589, 12.578], [2.81, 6.202, 12.309], [5.176, 6.732, 6.061], [1.083, 5.178, 8.647], [6.45, 5.825, 8.179], [5.37, 0.556, 8.208], [7.712, 0.848, 19.204], [1.427, 9.766, 14.38], [7.626, 3.694, 21.64], [6.17, 0.928, 15.331], [0.775, 8.958, 16.066], [6.015, 4.718, 19.787], [7.627, 7.475, 23.019], [0.632, 6.228, 21.437], [4.127, 3.7, 21.649], [5.878, 4.81, 21.923], [4.125, 7.478, 23.025], [9.385, 9.256, 16.017], [5.877, -0.434, 21.932], [0.627, 3.699, 21.649], [9.377, 0.929, 23.412], [1.107, 0.214, 17.112], [2.376, 0.934, 23.419], [4.127, 2.23, 23.043], [5.877, 0.931, 23.409], [10.438, 7.011, 19.438], [7.692, 8.241, 17.24], [8.695, 7.449, 18.734], [2.377, 8.626, 23.456], [2.377, 3.378, 23.462], [5.064, 3.496, 14.819], [8.479, 6.863, 15.968], [9.373, 3.374, 23.461], [0.63, 8.953, 21.639], [4.119, 0.981, 21.456], [1.238, 3.356, 13.68], [2.375, 6.184, 23.402], [3.156, 2.115, 15.932], [7.625, 0.976, 21.454], [2.552, 10.059, 19.831], [4.518, 0.483, 17.472], [6.788, 2.406, 18.087], [9.36, -0.262, 19.786], [5.162, 2.171, 16.712], [9.102, 2.497, 19.267], [4.115, 6.229, 21.439], [8.159, 0.287, 15.404], [0.629, 7.476, 23.024], [5.879, 8.622, 23.451], [2.377, -0.428, 21.937], [7.627, 8.949, 21.633], [0.719, 8.538, 18.361], [1.612, 1.882, 18.955], [4.125, 8.953, 21.639], [0.754, -0.012, 19.124], [0.627, 2.229, 23.044], [4.052, 0.851, 19.314], [9.378, 6.179, 23.391], [0.505, 3.71, 19.02], [9.377, 4.81, 21.923], [2.376, 4.816, 21.928], [4.132, 4.722, 19.109], [5.938, 7.35, 17.443], [5.88, 3.376, 23.462], [5.04, 4.677, 17.155], [5.886, 0.116, 19.816], [5.875, 6.182, 23.39], [0.629, 0.981, 21.456], [7.627, 2.227, 23.04], [2.225, 4.545, 19.81], [3.926, 9.324, 14.628], [9.376, 8.619, 23.449], [7.612, -0.251, 17.54], [7.779, 4.042, 18.937], [9.378, -0.434, 21.932], [4.169, 2.759, 18.623], [7.625, 6.223, 21.435], [3.152, 3.066, 14.144], [5.602, 9.906, 14.303], [1.683, 1.932, 16.978], [7.583, 7.229, 14.369], [10.122, 4.794, 15.096], [8.606, 4.548, 17.239], [10.019, 5.978, 16.516], [0.489, 5.759, 18.086], [2.754, 4.975, 14.853], [9.453, 4.958, 19.843], [4.538, 5.837, 11.733], [8.266, 0.255, 13.433], [2.801, 8.948, 12.17], [6.91, 8.814, 15.114], [4.523, 6.452, 16.586], [0.682, 3.408, 17.091], [9.249, 1.758, 15.94], [1.099, 5.257, 13.944], [0.874, 7.017, 15.652], [7.622, 3.73, 14.543], [3.515, 6.426, 18.18], [8.977, 3.487, 15.737]]}, "run_times": ["melt and quench of 2 cells with the learned potential PET-MAD, 64 runs (165 atoms): 2,039 to 6,008 s each on 4 vCPUs (AMD EPYC, Intel Xeon).", "r²SCAN relaxation, 128 runs (165 atoms): 120 to 684 s each on 16 vCPUs (AMD EPYC, Intel Xeon).", "HSE06 single point, 4 runs (165 atoms): 611 to 783 s each on 16 vCPUs (AMD EPYC)."]}